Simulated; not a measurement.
{"formula": "Sr2GaNbO6", "space_group": "I4/m", "property": "point defect", "of": {"defect": "Ga on Sr's site"}, "method": {"name": "r²SCAN supercell at one k-point, searched from several starting structures in PBEsol, relaxed in VASP, given its energies by single points in our DFT code, corrected for its size, and set against HSE06's band edges", "program": "VASP 6.6.1 for the supercells' structures, with our DFT code for their energies, our DFT code for the band edges and the permittivity, and pydefect 0.10.1 for the correction", "known_error": "This sort of defect wasn't checked systematically, but donors' levels deeper than 0.1 eV were 0.4 eV from measured ones on average, and anion vacancies' 0.6 eV; formation energies were 0.5 eV off for Schottky and Frenkel pairs, nearly all in halides, and a like calculation of neutral oxygen vacancies was 0.8 eV off. All those tests but the oxygen vacancies' had VASP's energies for the supercells, and not our DFT code's. The cells weren't relaxed again in our DFT code, which would usually change the energies only slightly. A capture's relaxation and emission peak are more sensitive to that."}, "notes": ["Charges from +1 to −1 were calculated, in a supercell of 60 atoms whose images lie 9.6 Å apart. There, at one mean-value k-point, away from Γ, VASP relaxed twelve defect structures with PBEsol, and then, with r²SCAN, the best at each charge that the defect held. A relaxation stops, often at its first step in the second functional, once it is predicted to gain under 4 meV more in the first or 8 meV in the second, and that gain is counted. One that runs out of steps may have up to 50 meV left. The size correction (after Kumagai and Oba) uses a static permittivity of 28 to 31 by axis.", "Only the nearest neighbours are listed, so longer bonds may be left out. In such a compound of Nb, HSE06's gap may be too wide as well as too narrow, and the levels' depths err with it. The edges' error also passes into the formation energies of charged states, and of those with a shallow or localised carrier.", "The remaining notes are on the crystal's structure and ground state.", "In a wide-gap oxide of Ti, V, Nb, Ta, Mo or W, the gap in r²SCAN is typically 0 to 15% below the measured edge of absorption, by our tests."], "caution": "Some of these results are doubtful; see the notes after them.", "values": {"host_band_gap_eV": 4.96, "stable_charges": [1, -1], "transition_levels": [{"charges": "+1/-1", "above_valence_band_eV": 3.01, "below_conduction_band_eV": 1.95}], "formation_energy_with_fermi_level_at_valence_band_top_eV": {"+1": -0.61, "0": 2.61, "-1": 5.41}, "formation_energy_with_fermi_level_in_mid_gap_eV": 1.87, "growth_for_these_energies": {"favours_the_defect": "most", "chemical_potentials_from_elements_at_0_K_eV": {"Ga": -0.18, "Sr": -3.58}, "in_equilibrium_with": ["solid GaO from our own calculations", "solid Ga₂O₃ from the Materials Project", "solid Sr₂Nb₂O₇ from the Materials Project"]}, "opposite_growth": {"chemical_potentials_from_elements_at_0_K_eV": {"Ga": -4.24, "Sr": -4.94}, "in_equilibrium_with": ["O₂ gas at 1000 K and 1 bar", "solid Sr₄Nb₂O₉ from the Materials Project", "solid Sr₄GaNbO₈ (structure by analogy)"], "adds_to_formation_energy_eV": 2.7}, "capture_of_a_carrier": {"charge_before": -1, "captures": "hole", "zero_phonon_line_eV": 2.8, "relaxation_energy_eV": 1.78, "mean_phonon_energy_meV": 26, "huang_rhys_factor": 68.1, "classical_barrier_to_nonradiative_capture_eV": 0.14, "emission_peak_if_radiative_eV": 1.02, "emission_width_at_300_K_eV": 0.74}}, "structure": {"cell": {"a": 5.562, "c": 7.929}, "sites": [["Sr", "4d", 0, 0.5, 0.25], ["Ga", "2a", 0, 0, 0], ["Nb", "2b", 0, 0, 0.5], ["O", "4e", 0, 0, 0.2501], ["O", "8h", 0.2218, 0.2779, 0]], "relaxed_in": "r²SCAN", "starting_structure": "a calculated one from the Materials Cloud three-dimensional crystals database, as copied in the data set Massive Atomic Diversity"}, "ground_state": {"method": "r²SCAN", "program": "our DFT code", "energy_above_hull_meV_per_atom": 0, "magnetic_order": "none"}, "notes_on_the_results": {"notes": ["Aligned by the mean electrostatic potential, HSE06's valence-band top lies 0.75 eV below r²SCAN's, and its conduction-band bottom 0.35 eV above r²SCAN's, whose gap is 3.86 eV with the supercell's settings. Unless it is said below, a deep level stays put while those edges move, so its depth changes by that edge's shift.", "The formation energies and levels are from single points in our DFT code with r²SCAN, at the same k-point, on the structures that VASP relaxed: the perfect cell's and the defect's at charges of +1, 0 and −1. The elements' energies are our DFT code's too, as the chemical potentials are. The structures, the spins, the orbitals that decide which states count and the relaxation that follows a capture are VASP's. So are r²SCAN's own gap and band edges above, and the energy by which the perfect crystal traps a carrier, which therefore compares only roughly with the energies here.", "The level (+1/−1) takes more than one electron at once (negative U), and there the charge 0 lies 0.21 eV higher.", "At a charge of +1, it has 6 O at 1.92 to 2.71 Å, where Sr had 12 O at 2.64 to 2.95 Å (of which 6 O are now 3.34 to 3.63 Å away), and lies 0.9 Å off the site, and one O atom has moved 0.7 Å towards the defect's site. At a charge of −1, it has 12 O at 2.67 to 3.02 Å, where Sr had 12 O at 2.64 to 2.95 Å.", "At a charge of −1 the defect can capture a hole from the valence-band top, which frees 2.80 eV. The atoms then move, by 7.4 amu^½ Å in mass-weighted distance, and give 1.78 eV to phonons, so the emission peaks at 1.02 eV. Of that relaxation, 0.39 eV is the correction for the cell's size, mostly for the ions' polarisation beyond it. The motion and its forces are only those within the cell. By the forces that set off that motion, the phonons' mean energy is 26 meV, and so the Huang–Rhys factor is 68. That makes the band 0.51 eV wide at half its height in the cold, and 0.74 eV at 300 K. The two states' parabolas cross 0.14 eV up, which is the classical barrier to capture without light. Any error in HSE06's gap passes into these energies. This capture is at the level (0/−1), 2.80 eV above the valence-band top and 2.16 eV below the conduction-band bottom. That isn't among the levels above, since the state at a charge of 0 misses being stable by 0.21 eV where it comes nearest. In that state, with one unpaired electron and 59% of the atoms' spin on one Ga, it has 6 O at 1.96 to 2.96 Å, where Sr had 12 O at 2.64 to 2.95 Å (of which 6 O are now 2.93 to 3.60 Å away), and lies 0.8 Å off the site. Stiff modes rule the phonons' mean energy, so the Huang–Rhys factor is a lower bound. The hole is taken from its band's edge, though by this method it first traps itself in this crystal, by 0.39 eV, which would lower the zero-phonon line by as much. In our tests in GaN, this method's emission peaks were 0.15 to 0.9 eV too low.", "O₂ is taken as no richer than at 1000 K and 1 bar, and all else is at 0 K. With the Fermi level less than 0.61 eV above the valence-band top its energy is below zero, so it would form until it had pushed the Fermi level back."]}, "run_times": {"this_property": ["Our DFT code, r²SCAN single point, 5 runs: from 7 s (10 atoms, 4×4×4 k-mesh) to 62 s (60 atoms, 1 k-point, spin-polarised) on 4 vCPUs, summing to 2.9 min.", "Our DFT code, HSE06 single point with band energies (10 atoms, 4×4×4 k-mesh, bands at 4 k-points): 27 s on 16 vCPUs (AMD EPYC).", "Our DFT code, r²SCAN single point with band energies (10 atoms, 6×6×6 k-mesh, bands at 4 k-points): 10 s on 4 vCPUs (AMD EPYC).", "Our DFT code, r²SCAN DFPT Γ-point phonons, permittivity and Born charges with their ground state (10 atoms, 4×4×4 k-mesh, further k-points of its own for the field's response): 14 s on 16 vCPUs (AMD EPYC).", "pydefect, finite-size charge corrections, 11 runs: 2 s each on 4 vCPUs (AMD EPYC), summing to 22 s.", "Its runs, timed or not, include those on the perfect crystal, and any on an element, but not those behind its hull of competing phases."]}}